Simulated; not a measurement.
{"formula": "MgCdO2", "space_group": "R3m", "property": "piezoelectric response", "method": {"name": "r²SCAN, from the Berry phases and stresses of strained cells, the Born charges and the vibrations at Γ, at 0 K", "program": "dft", "known_error": "In our tests of r²SCAN on three crystals like wurtzite, d₃₃ was 2 to 20% from the measured one, and a soft crystal's coefficients, or those whose electrons' and atoms' parts largely cancel, can be much further off."}, "notes": ["The coefficients are the independent ones of one domain, in Voigt's notation, with x along a and y in the plane of a and b. e is for a held strain, and d for a free crystal. Both change sign in the inverted crystal.", "The remaining notes are on the crystal's structure and ground state.", "The gap of an oxide of Zn, Cd, In or tetravalent Sn in r²SCAN is often half the real one."], "caution": "The crystal's structure or ground state is in some doubt; see the notes after the results.", "structure": {"cell": {"a": 3.37, "c": 17.02}, "sites": [["Mg", "3a", 0, 0, 0], ["Cd", "3a", 0, 0, 0.4965], ["O", "3a", 0, 0, 0.3676], ["O", "3a", 0, 0, 0.8858]], "relaxed_in": "r²SCAN", "starting_structure": "a calculated one from the Alexandria database"}, "values": {"largest_longitudinal_e_C_per_m2": 0.94, "largest_longitudinal_d_pC_per_N": 10.3, "largest_shear_d_pC_per_N": 18.9, "size_of_hydrostatic_d_pC_per_N": 1.6, "largest_longitudinal_g_mV_m_per_N": 124, "largest_thickness_coupling_k2_percent": 7.0, "largest_shear_thickness_coupling_k2_percent": 16.9, "largest_clamped_film_e31f_C_per_m2": 1.0, "largest_harvesting_figure_GPa": 13.1, "e_C_per_m2": {"e15": 0.51, "e22": 0.64, "e31": 0.41, "e33": -0.74}, "d_pC_per_N": {"d15": 15.4, "d22": 5.5, "d31": 3.9, "d33": -6.3}, "elastic_constants_GPa": {"C11": 155, "C12": 79.4, "C13": 81.5, "C33": 220, "C44": 22.6, "C14": -15.2}}, "ground_state": {"method": "r²SCAN", "program": "dft", "energy_above_hull_meV_per_atom": 153, "magnetic_order": "none"}, "notes_on_the_results": {"notes": ["The longitudinal e is largest in size along (x, y, z) = (0.00, 0.94, 0.35), at +0.94 C/m². Of that, −0.59 comes from the electrons with the atoms held, and +1.53 from the atoms' shifts, to which the vibration at 378 cm⁻¹ (89% O, by kinetic energy) gives +0.96.", "A plate's most nearly longitudinal thickness vibration has a coupling k² of up to 7.0%, with the plate's normal along (x, y, z) = (0.00, 0.94, 0.34). Along it, the static permittivity with the cell held is 7.9, and the stiffness against stretching is 167 GPa. A shear thickness vibration's k² is up to 16.9%, with the normal along a. Its motion is along (x, y, z) = (0.00, 0.84, −0.55), with an e of 0.82 C/m² in size and a stiffness at zero field of 47.0 GPa. The static permittivity along that normal is 8.0.", "In a film that its substrate holds in the plane, the transverse coefficient e₃₁,f, which is the charge on its faces for a stretch in the plane, is up to 1.00 C/m² in size, with the film's normal along (x, y, z) = (0.00, 0.96, 0.28). With that normal, e₃₁,f is −1.00 C/m² for a stretch along (x, y, z) = (0.00, −0.28, 0.96), against −0.82 for one across that. Of the −1.00, +0.67 comes from the electrons with the atoms held, and −1.67 from the atoms' shifts, to which the vibration at 378 cm⁻¹ (89% O, by kinetic energy) gives −1.00. The harvesting figure e₃₁,f²/ε is up to 13.1 GPa, with the normal along (x, y, z) = (0.00, 0.96, 0.29), where the film's relative permittivity is 8.6.", "In size, the largest longitudinal d is 10.3 pC/N, along (x, y, z) = (0.00, 0.91, 0.41). The largest voltage coefficient g of a plate with electrodes on its faces, which is d over the free crystal's permittivity, both along its normal, is 124 mV m/N, along (x, y, z) = (0.00, 0.90, 0.43). The largest shear coefficient of any cut is 18.9 pC/N in size, with the field along a, and the shear in a plane that contains the field. The hydrostatic coefficient, which is the polarisation that an equal pressure on all sides gives, is 1.6 pC/N in size. For a field along the polar axis, in whichever sense gives the larger result, the least of the three principal strain coefficients is −3.9 pC/N.", "The remaining notes are on the crystal's structure and ground state.", "Another structure of this formula, one from OQMD in space group R-3m, lies 95 meV per atom below the crystal."]}, "run_times": {"this_property": ["r²SCAN DFPT Γ-point phonons, permittivity and Born charges with their ground state (4 atoms, 500 k-points, further k-points of its own for the field's response): 18 s on 16 vCPUs (Intel Xeon).", "r²SCAN single point with Berry-phase polarisation, 5 runs (4 atoms, 10×10×10 k-mesh): 11 to 21 s each on 4 vCPUs (Intel Xeon), summing to 92 s.", "Together these used 11 vCPU-minutes."]}}